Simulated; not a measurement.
{"formula": "Ba2V4Te3O18", "space_group": "C2/c", "property": "relaxed structure and ground state", "method": {"name": "RPBE", "program": "dft", "in_general": "The crystal is relaxed with density functional theory in a plane-wave PAW code, using RPBE, a GGA functional, with spin. DFT starts from a learned potential's guess (PET-MAD or PET-OMat) where that lies near the starting structure, and from the starting structure too where the guess goes far. A few collinear magnetic orders are tried wherever a moment survives, and the relaxation keeps the starting symmetry unless such an order lowers it. All this is at 0 K, for perfectly ordered crystals, without zero-point energy, spin–orbit coupling, a Hubbard U or long-range dispersion forces."}, "values": {"volume_Å3_per_atom": 18.1, "density_g_per_cm3": 3.91, "formation_energy_eV_per_atom": -1.982, "band_gap_eV": 2.96, "least_direct_gap_eV": 3.01, "magnetic_order": "none"}, "structure": {"cell": {"a": 21.272, "b": 6.067, "c": 15.425, "beta": 100.92}, "sites": [["Ba", "8f", 0.1728, 0.11, 0.2977], ["V", "8f", 0.0263, 0.2028, 0.1187], ["V", "8f", 0.2293, 0.0638, 0.0978], ["Te", "4e", 0, 0.7346, 0.25], ["Te", "8f", 0.1157, 0.3599, 0.9614], ["O", "8f", 0.046, 0.1911, 1.0113], ["O", "8f", 0.0419, 0.0596, 0.6854], ["O", "8f", 0.0469, 0.3085, 0.3858], ["O", "8f", 0.0785, 0.3729, 0.1775], ["O", "8f", 0.0875, 0.2283, 0.8475], ["O", "8f", 0.1763, 0.112, 0.9891], ["O", "8f", 0.2002, 0.1312, 0.6546], ["O", "8f", 0.1928, 0.472, 0.41], ["O", "8f", 0.2313, 0.2948, 0.1576]], "relaxed_in": "RPBE", "starting_structure": "a measured one from the Crystallography Open Database", "before_relaxation": {"space_group": "C2/c", "cell": {"a": 19.81, "b": 5.619, "c": 14.817, "beta": 98.87}, "sites": [["Ba", "8f", 0.164, 0.0646, 0.2953], ["V", "8f", 0.0176, 0.0934, 0.1012], ["V", "8f", 0.2258, 0.0166, 0.0868], ["Te", "4e", 0, 0.6253, 0.25], ["Te", "8f", 0.1101, 0.3997, 0.9691], ["O", "8f", 0.0253, 0.1855, 0.9816], ["O", "8f", 0.0456, 0.155, 0.6861], ["O", "8f", 0.0528, 0.2106, 0.3734], ["O", "8f", 0.0802, 0.2718, 0.1486], ["O", "8f", 0.0906, 0.3262, 0.8438], ["O", "8f", 0.1667, 0.1241, 0.9864], ["O", "8f", 0.1944, 0.2002, 0.6409], ["O", "8f", 0.1944, 0.4144, 0.4371], ["O", "8f", 0.237, 0.2387, 0.1606]]}}, "measured": ["The calculation began from the structure of COD 1560485 (Liang et al., Journal of Solid State Chemistry, 2017, doi:10.1016/j.jssc.2017.02.016)."], "notes_on_the_results": {"notes": ["Relaxed Ba₂V₄Te₃O₁₈: space group C2/c, 54 atoms in the primitive cell, 18.10 Å³ per atom, 3.91 g/cm³", "Neighbours: Ba has 10 O at 2.78 to 3.44 Å. V1 and V2 have 4 O at 1.66 to 1.89 Å [VO₄ tetrahedron, uneven bonds, angles 101 to 115°]. Te1 has 4 O (2 at 1.92 and 2 at 2.17 Å, the nearest two 99° apart). Te2 has 4 O at 1.92 to 2.20 Å. O1 has 1 V at 1.79 Å and 1 Te at 2.07 Å (V–O–Te 130°). O2 and O6 have 1 V at 1.86 to 1.89 Å, 1 Te at 1.92 to 1.97 Å (V–O–Te 125 to 141°) and 1 Ba at 3.16 to 3.23 Å. O3 has 1 V at 1.67 Å and 1 Ba at 3.44 Å. O4 has 1 V at 1.66 Å and 1 Ba at 2.93 Å. O5 has 2 Te at 1.92 and 2.17 Å (132° apart) and 1 Ba at 2.94 Å. O7 and O9 have 1 V at 1.66 to 1.67 Å and 2 Ba at 2.79 to 3.09 Å. O8 has 1 V at 1.77 Å, 1 Te at 2.20 Å (V–O–Te 130°) and 1 Ba at 2.78 Å. The shortest Ba–V distance is 3.53 Å and V–V 4.00 Å.", "DFT ends in this structure both from the starting structure and from a learned potential's guess.", "Formation energy: −1.982 eV per atom, from bcc Ba (space group Im-3m), bcc V (space group Im-3m), trigonal Te (space group P3_121) and O₂ molecules.", "Magnetism: no moments survive from a start with parallel spins.", "Band gap (RPBE): 2.96 eV, indirect, from the zone-boundary point k = (0.5, 0.5, −0.5) to a point near k = (0.42, 0, −0.29). The least direct gap is 3.01 eV, at a point near k = (0.67, 0.27, 0). Here k is in the reciprocal axes of the conventional cell."]}, "run_times": {"this_calculation": ["The learned potential PET-OMat, first guess at the structure, which DFT may not use (54 atoms): 11 s on 4 vCPUs (Intel Xeon).", "RPBE single point, 3 runs (54 atoms): from 13 s to 22 s (both of those: 15 k-points, spin-polarised) on 16 vCPUs, summing to 53 s.", "RPBE relaxation, 3 runs (54 atoms): from 11 s (10 k-points, 2 steps) to 1.9 min (15 k-points, 16 steps) on 16 vCPUs (AMD EPYC), summing to 3.8 min.", "RPBE single point with band energies, 3 runs (54 atoms, 15 k-points): from 11 s (bands at 10 k-points) to 39 s (bands at 37 k-points) on 16 vCPUs (AMD EPYC), summing to 78 s.", "Together these used 96 vCPU-minutes."]}}